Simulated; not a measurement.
{"formula": "Sc2AuSe", "space_group": "Cmcm", "property": "relaxed structure and formation energy", "method": {"name": "r²SCAN", "program": "our DFT code", "known_error": "On compounds other than oxides and halides in our tests, it missed measured formation enthalpies by 0.06 eV per atom and volumes by 1.6% on average. Its competing phases and elements may have used any of our builds. Put on one zero, their energies agreed within 0.13 meV per atom in nine of ten, but about one magnetic run in fifty ended in another state."}, "notes": ["A learned potential took the relaxation's first steps, and DFT finished it. No distortion of lower symmetry was looked for, except any that an order of spins or orbitals brings, so the crystal may be unstable against one.", "The values with spin–orbit coupling rest on a further run, with no atom moved. All the others leave it out. In our tests on six compounds, our DFT code and VASP differed by 0.01 eV per atom on average in the coupling's effect on the formation energy.", "The hull is built from a list of measured and predicted phases of these elements, in the same method. Most of those were relaxed by a learned potential and then loosely by DFT, which in a few left the potential's cell as it was.", "In our tests the cohesive energies of 22 transition metals missed by 0.4 eV per atom on average, and a compound carries its elements' errors in proportion.", "The states at the Fermi level are averaged over about 0.1 eV.", "A label such as Sc1 counts that element's sites, in the structure's order.", "The formation energy is relative to hcp Sc (ferromagnetic in r²SCAN, unlike the real metal; the moments lower that metal by about 40 meV per Sc atom), fcc Au and trigonal Se.", "Our list of phases has no other structure of this formula, so none was compared."], "structure": {"cell": {"a": 3.753, "b": 21.577, "c": 4.043}, "sites": [["Sc", "4c", 0, 0.066, 0.25], ["Sc", "4c", 0, 0.3221, 0.25], ["Au", "4c", 0, 0.4523, 0.25], ["Se", "4c", 0, 0.1927, 0.25]], "relaxed_in": "r²SCAN", "before_relaxation": {"source": "a calculated one from the Alexandria database", "space_group": "Cmcm", "cell": {"a": 3.773, "b": 21.697, "c": 4.052}, "sites": [["Sc", "4c", 0, 0.0674, 0.25], ["Sc", "4c", 0, 0.3205, 0.25], ["Au", "4c", 0, 0.4524, 0.25], ["Se", "4c", 0, 0.1929, 0.25]]}}, "values": {"formation_energy_eV_per_atom": -1.344, "energy_above_hull_meV_per_atom": 4, "cohesive_energy_eV_per_atom": 4.85, "band_gap_eV": 0.0, "states_at_fermi_level_per_eV_per_atom": 0.46, "unenhanced_sommerfeld_coefficient_mJ_per_K2_per_mol_of_atoms": 1.09, "density_g_per_cm3": 7.42, "volume_Å3_per_atom": 20.46, "magnetic_order": "none", "formation_energy_with_spin_orbit_eV_per_atom": -1.368, "band_gap_with_spin_orbit_eV": 0.0, "states_at_fermi_level_with_spin_orbit_per_eV_per_atom": 0.48, "dimensions_of_bonding": 3, "is_polar": false, "nearest_neighbours_Å": {"Sc–Se": 2.73, "Sc–Au": 2.79}, "neighbours": {"Sc1": "1 Se at 2.73 Å, 6 Au (4 at 2.79 and 2 at 3.09 Å) and 8 Sc (2 at 3.49, 4 at 3.67 and 2 at 3.75 Å)", "Sc2": "5 Se (4 at 2.78 and 1 at 2.79 Å), 1 Au at 2.81 Å and 6 Sc (4 at 3.67 and 2 at 3.75 Å)", "Au": "7 Sc (4 at 2.79, 1 at 2.81 and 2 at 3.09 Å) and 2 Au at 2.88 Å", "Se": "6 Sc (1 at 2.73, 4 at 2.78 and 1 at 2.79 Å) [SeSc₆ octahedron, angles 83 to 97°]"}, "lowest_mixture_of_other_formulas": [{"formula": "ScSe", "space_group": "P6_3/mmc", "share_of_atoms": 0.5, "formation_energy_eV_per_atom": -1.836, "structure_is_by_analogy": true}, {"formula": "ScAu", "space_group": "Cmcm", "share_of_atoms": 0.5, "formation_energy_eV_per_atom": -0.86, "structure_is_by_analogy": true}], "energy_above_that_mixture_meV_per_atom": 4}, "notes_on_the_results": {"notes": ["Through its 1 Se, Sc1 shares corners with 5 Sc (Sc–Se–Sc 83 to 180°). Through its 5 Se, Sc2 shares edges with 8 Sc, and corners with 9 Sc (Sc–Se–Sc 83 to 180°). That count leaves out Au.", "The ScSe in the mixture lies 33 meV per atom below a measured form, which is in space group Fm-3m (COD 1537916).", "The ScAu in the mixture lies 5 meV per atom below a measured form, which is in space group Pm-3m (COD 1510291).", "No lower state came from starting with parallel spins."]}, "run_times": {"relaxation_and_ground_state": ["The learned potential PET-MAD, first guess at the structure, which DFT may not use (8 atoms): 16 s on 4 vCPUs (AMD EPYC).", "Our DFT code, r²SCAN single point, 5 runs (8 atoms): from 11 s (200 k-points, light settings) to 25 s (540 k-points) on 4 vCPUs (AMD EPYC), summing to 82 s.", "Our DFT code, r²SCAN relaxation, 2 runs (8 atoms, 5 steps): 9 s (240 k-points) and 19 s (540 k-points) on 16 vCPUs (AMD EPYC).", "Our DFT code, r²SCAN single point with band energies (8 atoms, 384 k-points, bands at 239 k-points): 11 s on 16 vCPUs (AMD EPYC).", "Our DFT code, r²SCAN single point with density of states (8 atoms, 140 k-points, 1,120-point k-mesh for the density of states): 5 s on 16 vCPUs (Intel Xeon).", "Our DFT code, r²SCAN+SOC single point with density of states (8 atoms, 140 k-points, 1,120-point k-mesh for the density of states): 29 s on 16 vCPUs (AMD EPYC).", "Together these used 26 vCPU-minutes."]}}